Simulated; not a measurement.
{"formula": "Cu5AlSi2", "space_group": "Pbam", "property": "electric field gradients and quadrupole couplings", "method": {"name": "r²SCAN", "program": "dft", "known_error": "In our tests on 74 crystals, 83 quadrupole couplings of various elements lay typically 10% from the measured ones, and within 25% four times in five, though small ones can be far off."}, "notes": ["The gradients are for atoms at rest. Vzz is the tensor's principal value of largest size. A coupling is the size of eQVzz/h, for the isotope's tabulated quadrupole moment Q (Stone, IAEA, INDC(NDS)-0833, 2021). A site's number counts its element's sites in the structure's order."], "caution": "Some of these results are doubtful; see the notes after them.", "values": {"sites": {"Cu1": {"Vzz_1e21_V_per_m2": 1.55, "asymmetry": 0.42, "Vzz_axis": "towards a neighbouring Al", "isotope": "63Cu", "quadrupole_coupling_size_MHz": 8.25, "highest_NQR_line_MHz": 4.24}, "Cu2": {"Vzz_1e21_V_per_m2": -0.99, "asymmetry": 0.77, "Vzz_axis": "at 75° to its shortest bond (to Si)", "isotope": "63Cu", "quadrupole_coupling_size_MHz": 5.25, "highest_NQR_line_MHz": 2.87}, "Cu3": {"Vzz_1e21_V_per_m2": 0.59, "asymmetry": 0.03, "Vzz_axis": "at 49° to its shortest bond (to Si)", "isotope": "63Cu", "quadrupole_coupling_size_MHz": 3.15, "highest_NQR_line_MHz": 1.58}, "Al": {"Vzz_1e21_V_per_m2": -0.88, "asymmetry": 0.13, "isotope": "27Al", "quadrupole_coupling_size_MHz": 3.11, "highest_NQR_line_MHz": 0.93}, "Si": {"Vzz_1e21_V_per_m2": 0.6, "asymmetry": 0.32}}}, "structure": {"cell": {"a": 5.177, "b": 10.293, "c": 3.656}, "sites": [["Cu", "2a", 0, 0, 0], ["Cu", "4g", 0.0024, 0.2505, 0], ["Cu", "4h", 0.247, 0.6244, 0.5], ["Al", "2c", 0, 0.5, 0], ["Si", "4h", 0.2362, 0.8692, 0.5]], "relaxed_in": "r²SCAN", "starting_structure": "a calculated one from the Alexandria database"}, "ground_state": {"method": "r²SCAN", "program": "dft", "energy_above_hull_meV_per_atom": 91, "magnetic_order": "none"}, "notes_on_the_results": {"notes": ["At Cu2, a coarser mesh of k-points changes the gradient by 5%.", "By Löwdin's projections, Cu1's d orbitals hold 9.72 electrons, and dxy + dx²−y² − (dxz + dyz)/2 − dz² is +0.02, with z along the axis of Vzz; Cu2's d orbitals hold 9.73 electrons, and dxy + dx²−y² − (dxz + dyz)/2 − dz² is −0.04, with z along the axis of Vzz; Cu3's d orbitals hold 9.72 electrons, and dxy + dx²−y² − (dxz + dyz)/2 − dz² is +0.02, with z along the axis of Vzz. These counts move charge from anions to cations, so they compare only between sites with like neighbours, and to about 0.03 electron. A positive imbalance makes Vzz more positive, but uneven p orbitals, which aren't counted, often outweigh it.", "At Al and Si, a coarser mesh of k-points may change the gradient by up to a quarter, or by 0.04 × 10²¹ V/m² where it is small."]}, "run_times": {"this_property": ["r²SCAN single point with electric field gradients, 2 runs (16 atoms): 12 s (448 k-points) and 23 s (936 k-points) on 16 vCPUs (Intel Xeon).", "r²SCAN single point (16 atoms, 448 k-points): 27 s on 16 vCPUs (Intel Xeon).", "Together these used 17 vCPU-minutes."]}}